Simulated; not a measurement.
{"formula": "Sc2Rh4GaAl", "space_group": "P4/mmm", "property": "Bader charges", "method": {"name": "r²SCAN, with Bader's analysis of the density", "program": "our DFT code", "known_error": "In our tests on over 100 crystals, our DFT code's and VASP's mean charges of an element differed by 0.01 e in the median, and by about 0.3 e at most, in perchlorates, where our DFT code's match a calculation with all the electrons."}, "notes": ["A Bader charge is not an oxidation state: in a salt it's usually smaller, and in an alloy it also counts how the atoms share the space.", "Our own script averages the atoms' charges, and gives any maximum of the density on a bond between two like atoms of a non-metal or metalloid to those atoms.", "Electrons between the atoms, as in an electride, count as an atom's unless the density has a maximum there."], "values": {"mean_charges_e": {"Sc": 1.57, "Rh": -1.28, "Ga": 0.32, "Al": 1.66}, "mean_basin_volumes_Å3": {"Sc": 9.2, "Rh": 19.9, "Ga": 12.9, "Al": 7.2}}, "structure": {"cell": {"a": 4.372, "c": 6.185}, "sites": [["Sc", "1a", 0, 0, 0], ["Sc", "1d", 0.5, 0.5, 0.5], ["Rh", "4i", 0, 0.5, 0.2482], ["Ga", "1b", 0, 0, 0.5], ["Al", "1c", 0.5, 0.5, 0]], "relaxed_in": "r²SCAN", "starting_structure": "a calculated one from the Open Quantum Materials Database"}, "ground_state": {"method": "r²SCAN", "program": "our DFT code", "energy_above_hull_meV_per_atom": 0, "magnetic_order": "none"}, "run_times": {"this_property": ["Our DFT code, r²SCAN single point with Bader charges (8 atoms, 720 k-points): 20 s on 4 vCPUs (AMD EPYC)."]}}